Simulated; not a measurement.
{"formula": "KAg2SbBr8", "space_group": "P-1", "property": "relaxed structure and formation energy", "method": {"name": "r²SCAN+rVV10", "program": "dft"}, "notes": ["The values with spin–orbit coupling rest on a further run, with no atom moved. All the others leave it out.", "The hull is built from a list of measured and predicted phases of these elements, in the same method. Most of those were relaxed by a learned potential and then loosely by DFT, which in a few left the potential's cell as it was.", "In our tests the cohesive energies of 22 transition metals missed by 0.4 eV per atom on average, and a compound carries its elements' errors in proportion.", "The states at the Fermi level are averaged over about 0.1 eV.", "A label such as Br1 counts that element's sites, in the structure's order.", "The formation energy is relative to bcc K, fcc Ag, rhombohedral Sb and solid Br₂.", "Our list of phases has no other structure of this formula, so none was compared."], "caution": "Some of these results are doubtful; see the notes after them.", "structure": {"cell": {"a": 6.675, "b": 6.896, "c": 8.79, "alpha": 95.79, "beta": 113.58, "gamma": 91.44}, "sites": [["K", "1a", 0, 0, 0], ["Ag", "2i", 0.3144, 0.3709, 0.78], ["Sb", "1f", 0.5, 0, 0.5], ["Br", "2i", 0.1127, 0.7961, 0.3448], ["Br", "2i", 0.2598, 0.507, 0.0409], ["Br", "2i", 0.2747, 0.3255, 0.4682], ["Br", "2i", 0.4633, -0.0412, 0.7908]], "relaxed_in": "r²SCAN+rVV10", "before_relaxation": {"source": "a calculated one from the Alexandria database", "space_group": "P-1", "cell": {"a": 6.74, "b": 8.62, "c": 8.847, "alpha": 101.18, "beta": 107.35, "gamma": 101.68}, "sites": [["K", "1a", 0, 0, 0], ["Ag", "2i", 0.3416, 0.352, 0.789], ["Sb", "1f", 0.5, 0, 0.5], ["Br", "2i", 0.0838, 0.8267, 0.3479], ["Br", "2i", 0.2697, 0.4122, 0.0614], ["Br", "2i", 0.3795, 0.2874, 0.4989], ["Br", "2i", 0.4692, 0.0082, 0.8004]]}}, "values": {"formation_energy_eV_per_atom": -0.67, "energy_above_hull_meV_per_atom": 62, "cohesive_energy_eV_per_atom": 2.5, "band_gap_eV": 0.0, "states_at_fermi_level_per_eV_per_atom": 0.32, "unenhanced_sommerfeld_coefficient_mJ_per_K2_per_mol_of_atoms": 0.75, "density_g_per_cm3": 4.58, "volume_Å3_per_atom": 30.66, "magnetic_order": "none", "formation_energy_with_spin_orbit_eV_per_atom": -0.666, "band_gap_with_spin_orbit_eV": 0.0, "states_at_fermi_level_with_spin_orbit_per_eV_per_atom": 0.32, "dimensions_of_bonding": 3, "is_polar": false, "nearest_neighbours_Å": {"Ag–Br": 2.55, "Sb–Br": 2.67, "K–Br": 3.29}, "neighbours": {"K": "8 Br (4 at 3.29 to 3.30 and 4 at 3.78 to 3.84 Å) [4 more Br at 4.15 to 4.19 Å]", "Ag": "5 Br at 2.55 to 3.03 Å", "Sb": "6 Br (2 at 2.67 and 4 at 2.71 Å) [SbBr₆ octahedron]", "Br1 and Br4": "1 Sb at 2.67 to 2.71 Å, 1 Ag at 2.78 to 3.03 Å and 1 K at 3.29 to 3.30 Å", "Br2": "2 Ag at 2.55 and 2.70 Å (95° apart) and 2 K at 3.78 and 3.84 Å", "Br3": "1 Ag at 2.63 Å and 1 Sb at 2.71 Å (Ag–Br–Sb 95°)"}, "shortest_distances_of_other_pairs_Å": {"Ag–Ag": 3.87, "Ag–Sb": 3.93}, "lowest_mixture_of_other_formulas": [{"formula": "KSbBr6", "space_group": "C2/c", "share_of_atoms": 0.533, "formation_energy_eV_per_atom": -0.874, "structure_is_from": "Alexandria"}, {"formula": "Ag5Br6", "space_group": "C2/m", "share_of_atoms": 0.367, "formation_energy_eV_per_atom": -0.418, "structure_is_from": "Alexandria"}, {"formula": "K3Sb2Br9", "space_group": "P2_1/c", "share_of_atoms": 0.078, "formation_energy_eV_per_atom": -1.264, "structure_is_by_analogy": true}, {"formula": "SbBr3", "space_group": "Pnma", "share_of_atoms": 0.022, "formation_energy_eV_per_atom": -0.663, "structure_is_from": "the Materials Project"}], "energy_above_that_mixture_meV_per_atom": 62}, "notes_on_the_results": {"notes": ["DFT reaches this structure both by itself and after a learned potential has taken the relaxation's first steps. No distortion of lower symmetry was looked for, except any that an order of spins or orbitals brings, so the crystal may be unstable against one.", "The crystal's relaxation moved far from the starting structure.", "Through its 5 Br, Ag shares edges with 1 Ag and 1 Sb, and a corner with 1 Sb. Through its 6 Br, Sb shares edges with 2 Ag, and corners with 2 Ag. That count leaves out K.", "No lower state came from starting with parallel or opposed spins.", "In our runs, under 1% of the halogen-rich crystals that began from a measured structure were metals without moments. So the real crystal may distort, split its valences or take moments, and have a gap, though HSE06 seldom opened one in such a metal's own structure."], "on_the_method": {"known_error": "On compounds with a large volume per atom in our tests, it missed measured formation enthalpies by 0.06 eV per atom and volumes by 1.7% on average. Its competing phases and elements may have used any of our builds. Put on one zero, their energies agreed within 0.13 meV per atom in nine of ten, but about one magnetic run in fifty ended in another state."}}, "run_times": {"relaxation_and_ground_state": ["The learned potential PET-MAD, first guess at the structure, which DFT may not use (12 atoms): 26 s on 4 vCPUs (Intel Xeon).", "r²SCAN+rVV10 single point, 20 runs: from 3 s (12 atoms, 72 k-points, light settings) to 37 s (24 atoms, 36 k-points, spin-polarised, light settings) on 16 vCPUs, summing to 5.9 min.", "r²SCAN+rVV10 relaxation, 4 runs (12 atoms): from 14 s (24 k-points, 11 steps) to 35 s (120 k-points, 9 steps) on 16 vCPUs (Intel Xeon), summing to 88 s.", "r²SCAN+rVV10 single point with band energies (12 atoms, 120 k-points, bands at 364 k-points): 25 s on 16 vCPUs (Intel Xeon).", "r²SCAN+rVV10 single point with density of states (12 atoms, 60 k-points, 480-point k-mesh for the density of states): 22 s on 16 vCPUs (Intel Xeon).", "r²SCAN+rVV10+SOC single point with density of states (12 atoms, 60 k-points, 480-point k-mesh for the density of states): 2.1 min on 16 vCPUs (Intel Xeon).", "Together these used 2.8 vCPU-hours."]}}